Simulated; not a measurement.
{"formula": "CaSn3Te4", "space_group": "Cmmm", "property": "dielectric response", "method": {"name": "r²SCAN perturbation theory for the field, and r²SCAN+rVV10 finite displacements for the vibrations, at 0 K", "program": "dft", "known_error": "In our tests against measurements, in r²SCAN, electronic permittivities were typically 5% off (81 crystals)."}, "notes": ["The remaining notes are on the crystal's structure and ground state.", "With spin–orbit coupling a gap in r²SCAN+rVV10 is usually too narrow, so it needn't be nearer the real one than the gap without."], "caution": "Some of these results are doubtful; see the notes after them.", "structure": {"cell": {"a": 9.003, "b": 12.719, "c": 4.484}, "sites": [["Ca", "2a", 0, 0, 0], ["Sn", "2b", 0.5, 0, 0], ["Sn", "4f", 0.25, 0.25, 0.5], ["Te", "4h", 0.2488, 0, 0.5], ["Te", "4i", 0, 0.2494, 0]], "relaxed_in": "r²SCAN+rVV10", "starting_structure": "a calculated one from the Alexandria database"}, "values": {"static_permittivity": null, "electronic_permittivity": null, "ionic_permittivity": null, "refractive_index": null, "principal_refractive_indices": null, "birefringence": null, "reflectance_below_the_gap": null, "electronic_polarisability_Å3_per_formula_unit": null, "static_permittivity_tensor": null, "electronic_permittivity_tensor": null, "born_charges_e": null, "infrared_active_frequencies_cm-1": null, "permittivity_that_each_adds": null, "other_optical_frequencies_cm-1": null, "highest_polar_longitudinal_frequency_cm-1": null}, "ground_state": {"method": "r²SCAN+rVV10", "program": "dft", "energy_above_hull_meV_per_atom": 30, "magnetic_order": "none"}, "notes_on_the_results": {"notes": ["The numbers that follow are only as calculated, and are too unsure to count as results. In r²SCAN+rVV10 the least direct gap is only 0.29 eV, under our limit of 0.3 eV, below which the response to a field may not be converged.", "Electronic permittivity ε∞, with the ions held: 26.19 along a, 23.85 along b and 26.89 along c, with a mean of 25.64. Well below the gap and above the vibrations, the mean gives a refractive index of 5.064, and the birefringence is 0.302. The least direct gap is only 0.29 eV in r²SCAN+rVV10, whose gaps are usually too narrow, so the electronic permittivity and the figures that grow with it may be too large. In our tests r²SCAN's ε∞ was 7% above measurement in GaAs, but 29% in Cu₂O, whose band edge has d states.", "Born charges in e, as means over directions: Ca +2.30 (principal values +2.08, +2.13 and +2.68), Sn1 +4.21 (principal values +3.52, +4.24 and +4.89), Sn2 +7.05 (principal values +6.37, +7.15 and +7.62), Te1 −4.54 (principal values −6.16, −3.92 and −3.55), Te2 −5.76 (principal values −6.77, −6.72 and −3.79).", "The static permittivity is too unsure to count as a result. A polar vibration, at 20i cm⁻¹, is too near zero to tell whether the crystal would distort, since for such a vibration a real frequency under 20 cm⁻¹ can't be told from an imaginary one. From the electrons and the real vibrations alone, the static permittivity would be 51.8 along a, 3895 along b and 62.2 along c, with a mean of 1336. That leaves out a polar vibration that came out imaginary or at zero, so a real crystal's value may be far higher for a field along that vibration's dipole.", "Optical vibrations at Γ, without the longitudinal shift, run from 20i to 178 cm⁻¹, and number 21. Other imaginary ones lie at 15i cm⁻¹. The lowest optical vibration's kinetic energy is 73% Sn and 26% Te, and the highest one's 85% Ca and 12% Sn. With the field that a long polar wave brings, the highest frequency in any direction is 185 cm⁻¹, and that vibration's kinetic energy is 83% Ca.", "By site, the lowest vibration's kinetic energy is 71% Sn2 and 21% Te2.", "Spin–orbit coupling closes the gap in r²SCAN+rVV10, so these values, which leave it out, may be far off.", "The remaining notes are on the crystal's structure and ground state.", "In r²SCAN+rVV10, a gap as narrow as this crystal's is often half the real one, or less."]}, "run_times": {"this_property": ["r²SCAN+rVV10 finite-difference Γ-point phonons with their ground state, 2 runs (8 atoms): 75 s (144 k-points) and 2.1 min (600 k-points) on 16 vCPUs.", "r²SCAN DFPT permittivity and Born charges with their ground state (8 atoms, 144 k-points, 686-point k-mesh for the density and further k-points of its own for the field's response): 9.5 min on 16 vCPUs (Intel Xeon).", "Together these used 3.4 vCPU-hours."]}}